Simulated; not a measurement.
{"material": "amorphous Si₃₈H₂₉C₂₁N₁₂ at 2.510 g/cm³", "nominal_atomic_percent": {"C": 21.0, "H": 29.0, "N": 12.0, "Si": 38.0}, "how_its_cells_were_made": "Learned potentials (NEPs) cooled 6 melts of about 125 atoms (starting temperature 3600 to 4000 K) at 8.2 to 35 K/ps, at the stated density. Of several coolings of each, the amorphous one of lowest energy was annealed by the learned potential PET-MAD. The amorphous ones were 6 from the NEP fitted to PBEsol. VASP, in r²SCAN+rVV10 without spin, then relaxed each glass's atoms at 0 K. Springs hindered gas molecules from forming while it was hot. The density is an input. So fast a quench leaves far more dangling bonds than a real film has, and the composition may really crystallise or unmix.", "cell": "Number 3 of 6. One cell's values scatter about the glass's.", "atoms_in_the_cell": {"C": 26, "H": 35, "N": 15, "Si": 47}, "structure": {"method": "A learned potential's quench, last relaxed in r²SCAN+rVV10 by our DFT code.", "cubic_cell_side_angstrom": 10.75, "positions_angstrom": {"C": [[2.26, 1.83, 4.34], [8.26, 0.13, 0.28], [9.29, 9.47, 3.19], [1.57, 6.3, 10.57], [2.33, 7.84, 4.92], [5.19, 10.14, 0.36], [6.38, 4.6, 9.93], [8.64, 7.1, 8.26], [0.71, 7.52, 2.76], [7.04, 0.15, 5.01], [8.6, 6.79, 2.79], [2.99, 1.39, 0.93], [10.06, 8.3, 0.16], [4.49, 7.1, 0.0], [3.12, 6.03, 2.59], [1.58, 5.11, 4.86], [4.92, 6.24, 4.91], [2.47, 10.44, 6.93], [2.3, 9.39, 10.1], [1.32, 3.38, 9.55], [5.62, 8.12, 2.68], [10.1, 7.39, 5.51], [4.17, 2.02, 9.16], [3.81, 4.18, 0.53], [0.0, 0.2, 9.04], [2.88, 9.82, 2.33]], "H": [[10.03, 4.44, 2.3], [3.45, 3.68, 6.1], [6.76, 2.42, 8.37], [6.44, 0.38, 9.07], [10.06, 4.9, 5.86], [10.23, 2.12, 0.2], [7.05, 2.43, 3.88], [7.91, 4.4, 1.51], [0.82, 4.93, 1.9], [9.75, 2.63, 8.62], [7.34, 10.6, 4.0], [7.05, 2.42, 6.38], [1.7, 3.39, 8.52], [5.09, 5.95, 5.95], [10.17, 1.43, 3.24], [7.05, 0.68, 2.54], [8.66, 6.01, 8.04], [8.36, 4.12, 8.21], [0.41, 3.26, 2.83], [8.5, 2.4, 1.83], [3.58, 7.9, 7.32], [9.5, 3.21, 6.82], [2.21, 3.46, 2.53], [7.1, 8.93, 9.42], [5.88, 8.07, 7.31], [4.64, 8.9, 8.78], [5.2, 4.03, 7.47], [8.24, 9.61, 3.0], [8.54, 1.08, 7.66], [5.05, 10.57, 7.79], [1.18, 3.46, 6.89], [8.38, 2.92, 10.34], [7.01, 9.72, 7.44], [6.65, 5.82, 7.05], [3.51, 5.35, 8.83]], "N": [[4.5, 3.64, 3.68], [5.86, 5.49, 2.09], [0.76, 10.09, 4.28], [4.72, 9.27, 5.32], [6.0, 2.24, 0.83], [9.55, 5.33, 10.22], [0.36, 10.67, 1.23], [0.69, 8.31, 8.31], [4.57, 1.43, 5.92], [7.28, 8.09, 5.23], [7.39, 7.03, 0.24], [0.1, 1.22, 6.3], [4.8, 0.46, 3.27], [0.41, 5.72, 7.9], [9.32, 9.8, 6.35]], "Si": [[7.53, 1.39, 1.35], [9.81, 0.36, 7.4], [0.64, 4.77, 6.48], [3.42, 4.23, 2.36], [8.42, 6.85, 4.72], [5.59, 3.28, 8.69], [6.79, 7.06, 7.85], [2.88, 2.8, 10.42], [3.78, 2.71, 5.04], [4.58, 6.79, 1.84], [1.49, 6.22, 1.72], [0.97, 3.3, 4.19], [3.16, 0.92, 2.82], [7.87, 4.58, 4.82], [8.92, 7.02, 10.15], [10.03, 9.18, 4.92], [3.32, 5.74, 10.27], [9.83, 8.02, 2.09], [0.77, 6.81, 4.53], [10.33, 7.27, 7.45], [4.81, 9.77, 2.18], [4.02, 0.83, 7.51], [7.65, 1.9, 5.14], [8.7, 4.88, 2.67], [3.12, 6.21, 4.45], [5.78, 4.89, 3.89], [7.04, 6.99, 1.91], [3.26, 8.82, 6.2], [1.0, 7.99, 10.04], [10.48, 0.05, 2.82], [1.47, 0.56, 5.54], [6.87, 10.19, 10.15], [5.64, 7.96, 4.59], [4.73, 1.18, 0.11], [2.05, 10.5, 0.82], [4.13, 8.87, 10.15], [5.24, 0.16, 4.91], [9.87, 2.52, 5.56], [10.73, 2.05, 9.56], [8.24, 4.23, 9.69], [5.67, 3.97, 0.72], [1.44, 9.89, 8.47], [9.88, 10.23, 10.7], [7.61, 9.59, 6.11], [6.09, 6.47, 9.94], [0.45, 5.12, 9.58], [1.86, 8.83, 3.45]]}}, "density": {"method": "It's an input.", "g_per_cm3": 2.51}, "pressure": {"method": "The static pressure at that density, in r²SCAN+rVV10 by our DFT code.", "known_error": "It was within 1.5 GPa of VASP's in 19 films. It depends on the quench, and isn't a prediction of a deposited film's stress.", "gpa": -0.5}, "thermal_conductivity": {"method": "Calculated by the harmonic theory of Allen and Feldman, in r²SCAN+rVV10 without spin, by our plane-wave PAW DFT code. That relaxed the cell's atoms again at its volume, to 0.003 eV/Å, and found its force constants by perturbation theory, at 500 eV and the k-point (¼, ¼, ¼). They were interpolated to 4×4×4 wavevectors, with the long-ranged forces of the Born charges. A mode's diffusivity sums its couplings to the others by the heat flux, and we gave that sum's delta function a Gaussian's standard deviation of 1.8 meV, which is four spacings of the lower half of the modes. The modes have Bose–Einstein statistics, and the structure is frozen at every temperature. Anharmonicity, the long free paths of sound waves, any electrons' heat and a film's interfaces are left out.", "known_error": "It failed its check, and can read far too low. For 17 films of silicon nitride, silicon and carbon at room temperature, it gave a median 0.7 of the measured value, and 0.4 to 1.0 for eight in ten. It told them apart no better than one constant does. Hydrogenated silicon came out at a third of the measured value, and a bulk diamond-like carbon at under a tenth. Three carbon films read 0.8 to 1.5 at room temperature, and 0.4 to 0.9 at 100 K.", "cautions": ["Some of these results are doubtful; see the notes after them."], "at_300_k_w_per_m_k": 1.02, "along_x_y_and_z_at_300_k_w_per_m_k": [1.12, 1.05, 0.877], "by_temperature_w_per_m_k": {"100 K": 0.409, "150 K": 0.63, "200 K": 0.796, "250 K": 0.921, "300 K": 1.02, "400 K": 1.15, "500 K": 1.22, "600 K": 1.27}, "notes_on_the_results": {"cautions": ["In this cell, halving or doubling the Gaussian changes the value at 100 K by 18%."]}}, "dielectric_response": {"method": "Perturbation theory in r²SCAN+rVV10 by our DFT code, on a shifted 2×2×2 mesh, with the ions' part from the harmonic modes at Γ. One soft mode can dominate that part in a cell.", "known_error": "These weren't checked against measurements, and defect levels in a quenched cell's gap can inflate them. In 16 cells the electronic constant was a median 7% above that of a method in VASP, and the static one 11%.", "electronic_dielectric_constant": 5.58, "static_dielectric_constant": 8.94, "mean_born_charges_e": {"C": -2.41, "H": -0.43, "N": -2.8, "Si": 2.55}}, "run_times": ["r²SCAN+rVV10 relaxation, perturbation theory with a field and Allen–Feldman sums in our DFT code (123 atoms): 701 s on 16 vCPUs (AMD EPYC)."]}